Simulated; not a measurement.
{"material": "amorphous Zr₀.₆La₀.₄O₁.₈ on Si", "family": "amorphous insulators on silicon, germanium and other cubic channels", "design": {"channel": "Si", "host": "Zr", "guest": "La", "share": 0.4, "nitrogen": 0}, "what": "one cell of amorphous Zr₀.₆La₀.₄O₁.₈", "formula": "La14Zr21O63", "method": "Quenched from the melt with the learned potential PET-MAD, which also gave the vibrations, and relaxed with its cell in r²SCAN (our DFT code). The gap with vibrations is from one snapshot, so its difference from the gap at rest is noisy. A gap is at Γ. It passes over one filled level for every 20 anions, and up to as many empty ones that are spread over fewer than ten atoms. The optical permittivity is from r²SCAN in VASP.", "check_against_measurements": {"summary": "This method failed its check, against internal photoemission from one group on 12 channels and photoemission from seven groups on silicon. Between channels, a change in the insulator's conduction edge over the channel's valence edge was 0.68 eV off (root mean square), where 0.5 was allowed and predicting no change gives 0.70. A change of insulator was 0.69 eV off for electrons, against 0.64, and 0.87 for holes, against 0.92. Without silica, both were about twice as far off as predicting no change. Against internal photoemission, the conduction edges of insulators other than silica lay 0.5 eV too low on silicon, on average, and 0.5 eV too high on germanium. Barriers for holes were 0.7 eV too high on average, and Al₂O₃'s and HfO₂'s on silicon 0.9 to 2.3 eV too high. Nine of the alloy channels weren't compared, SiGe among them. The channel's gap, which the barrier for electrons subtracts, is unchecked, as are the density, the permittivity and the bonds.", "properties": {}}, "caveats": ["By our own rule, a cell is partly crystallised if its cations' strongest Bragg peak is over half a perfect crystal's. Glassy ones have 0.15 to 0.4 of it, and some lie between.", "The hybrid's gaps of these glasses can miss those of real films by about 2 eV either way. Silica's is 9.9 eV against a measured 8.9 (Afanas'ev and Stesmans, 2000)."], "quench_ps": 13.8, "partly_crystallised": false, "density_g_cm3": 5.706, "optical_permittivity_zz": 4.449, "gap_ev": {"r2scan": 4.311, "hse06": 5.396, "dielectric_dependent_pbe0": 5.923, "dielectric_dependent_pbe0_with_vibrations": 5.569}, "cations": {"La": {"anions_around": 7.5, "median_bond_angstrom": 2.503}, "Zr": {"anions_around": 6.095, "median_bond_angstrom": 2.111}}, "largest_force_left_ev_angstrom": 0.051, "structure_from_learned_potential": {"lattice_angstrom": [[11.212, 0.0, 0.0], [0.0, 11.212, 0.0], [0.0, 0.0, 11.212]], "sites_fractional": [["O", 0.1414, 0.3528, 0.9054], ["La", 0.7756, 0.8565, 0.7639], ["Zr", 0.6416, 0.0861, 0.0994], ["La", 0.8335, 0.4694, 0.6904], ["O", 0.0837, 0.6676, 0.0463], ["O", 0.926, 0.4929, 0.0153], ["O", 0.0047, 0.9194, 0.202], ["La", 0.22, 0.9161, 0.7644], ["La", 0.3421, 0.1649, 0.5945], ["Zr", 0.5858, 0.6092, 0.8636], ["O", 0.4588, 0.835, 0.2129], ["O", 0.8255, 0.3425, 0.8723], ["Zr", 0.8579, 0.4759, 0.3676], ["Zr", 0.4221, 0.4955, 0.1112], ["O", 0.5357, 0.2537, 0.6085], ["O", 0.2086, 0.7118, 0.8033], ["O", 0.8267, 0.1004, 0.1661], ["O", 0.8546, 0.7905, 0.3283], ["Zr", 0.5242, 0.955, 0.3356], ["O", 0.3261, 0.3158, 0.4371], ["Zr", 0.7538, 0.7342, 0.4774], ["La", 0.6459, 0.723, 0.1472], ["O", 0.8551, 0.7282, 0.0891], ["O", 0.4282, 0.8532, 0.6988], ["O", 0.8785, 0.593, 0.5108], ["Zr", 0.9518, 0.2295, 0.2446], ["O", 0.64, 0.514, 0.0316], ["O", 0.6677, 0.2472, 0.0256], ["O", 0.1194, 0.9281, 0.5767], ["Zr", 0.2605, 0.7112, 0.9763], ["O", 0.2436, 0.79, 0.1603], ["O", 0.2797, 0.5477, 0.217], ["Zr", 0.575, 0.4828, 0.3651], ["O", 0.4795, 0.5361, 0.5074], ["O", 0.1139, 0.758, 0.3611], ["O", 0.1207, 0.1151, 0.8357], ["La", 0.3618, 0.2222, 0.2509], ["O", 0.9459, 0.8349, 0.8729], ["O", 0.1475, 0.5069, 0.5428], ["O", 0.3431, 0.7517, 0.4635], ["O", 0.4761, 0.0509, 0.4849], ["Zr", 0.1494, 0.3563, 0.4448], ["O", 0.6685, 0.01, 0.9324], ["O", 0.2705, 0.5333, 0.9719], ["O", 0.463, 0.0553, 0.0261], ["La", 0.2967, 0.2085, 0.9239], ["O", 0.3832, 0.0711, 0.7865], ["O", 0.6059, 0.7881, 0.8706], ["La", 0.9663, 0.1328, 0.6016], ["O", 0.9935, 0.5882, 0.7622], ["O", 0.5491, 0.117, 0.2515], ["Zr", 0.0019, 0.7288, 0.2072], ["O", 0.584, 0.8025, 0.4389], ["O", 0.4921, 0.6119, 0.2516], ["O", 0.3822, 0.8542, 0.9468], ["O", 0.6329, 0.0141, 0.6986], ["O", 0.4494, 0.5955, 0.7338], ["O", 0.3336, 0.0046, 0.2925], ["La", 0.1452, 0.9625, 0.3724], ["O", 0.7145, 0.5977, 0.3216], ["O", 0.7146, 0.0117, 0.4204], ["O", 0.5098, 0.381, 0.2368], ["O", 0.2269, 0.102, 0.0958], ["O", 0.8243, 0.3605, 0.2182], ["Zr", 0.934, 0.6586, 0.9293], ["Zr", 0.64, 0.1104, 0.5502], ["Zr", 0.3205, 0.9515, 0.1005], ["Zr", 0.488, 0.4261, 0.6537], ["O", 0.1456, 0.1977, 0.5281], ["La", 0.0578, 0.7071, 0.5552], ["Zr", 0.7761, 0.3982, 0.0424], ["O", 0.9892, 0.5575, 0.2692], ["La", 0.6907, 0.1963, 0.8184], ["O", 0.1299, 0.2953, 0.2666], ["La", 0.0039, 0.9997, 0.999], ["O", 0.7717, 0.6253, 0.8468], ["La", 0.1882, 0.4972, 0.7619], ["O", 0.777, 0.2063, 0.6151], ["O", 0.8672, 0.8299, 0.5762], ["Zr", 0.5052, 0.9458, 0.856], ["O", 0.886, 0.1066, 0.8215], ["O", 0.6228, 0.4383, 0.7684], ["O", 0.6751, 0.9249, 0.2016], ["O", 0.3394, 0.338, 0.0807], ["O", 0.6589, 0.6941, 0.6313], ["O", 0.1748, 0.9001, 0.9739], ["Zr", 0.8375, 0.9673, 0.2908], ["O", 0.3431, 0.3475, 0.7232], ["O", 0.9858, 0.2426, 0.0634], ["O", 0.7072, 0.41, 0.4598], ["Zr", 0.4774, 0.7273, 0.5879], ["Zr", 0.3364, 0.7069, 0.2909], ["La", 0.1186, 0.4464, 0.0997], ["O", 0.9596, 0.0873, 0.3693], ["O", 0.4619, 0.6428, 0.0049], ["O", 0.9585, 0.3327, 0.4167], ["O", 0.9966, 0.3255, 0.7007], ["Zr", 0.9936, 0.2565, 0.8675]]}, "structure_after_r2scan": {"lattice_angstrom": [[11.306, 0.16, -0.034], [0.16, 11.349, -0.031], [-0.034, -0.031, 11.044]], "sites_fractional": [["O", 0.1404, 0.3515, 0.9061], ["La", 0.769, 0.8526, 0.7669], ["Zr", 0.6418, 0.0932, 0.0985], ["La", 0.8343, 0.4661, 0.6854], ["O", 0.0842, 0.6697, 0.0498], ["O", 0.926, 0.4933, 0.0157], ["O", 0.9981, 0.9164, 0.1989], ["La", 0.2256, 0.9163, 0.7656], ["La", 0.3473, 0.1693, 0.598], ["Zr", 0.5865, 0.6112, 0.8613], ["O", 0.4632, 0.836, 0.2046], ["O", 0.828, 0.3429, 0.8702], ["Zr", 0.8628, 0.4813, 0.3681], ["Zr", 0.426, 0.4937, 0.1076], ["O", 0.5426, 0.2533, 0.6082], ["O", 0.2086, 0.7117, 0.803], ["O", 0.8225, 0.1059, 0.1696], ["O", 0.8388, 0.7911, 0.3176], ["Zr", 0.5251, 0.9572, 0.3304], ["O", 0.3223, 0.3182, 0.4413], ["Zr", 0.7501, 0.7383, 0.4744], ["La", 0.6542, 0.7264, 0.1468], ["O", 0.8548, 0.7288, 0.084], ["O", 0.4288, 0.8522, 0.6992], ["O", 0.8771, 0.5996, 0.5121], ["Zr", 0.9515, 0.2311, 0.2477], ["O", 0.6441, 0.5173, 0.0284], ["O", 0.6685, 0.2519, 0.0227], ["O", 0.1145, 0.9285, 0.5822], ["Zr", 0.2595, 0.7106, 0.9776], ["O", 0.2435, 0.7972, 0.1751], ["O", 0.2889, 0.5573, 0.2113], ["Zr", 0.5837, 0.4832, 0.3623], ["O", 0.4816, 0.5367, 0.5005], ["O", 0.0849, 0.7634, 0.373], ["O", 0.1204, 0.1138, 0.8356], ["La", 0.3614, 0.2236, 0.2552], ["O", 0.9449, 0.8305, 0.8679], ["O", 0.1413, 0.5029, 0.5466], ["O", 0.3353, 0.7542, 0.4616], ["O", 0.4758, 0.0514, 0.4834], ["Zr", 0.1447, 0.352, 0.4516], ["O", 0.6678, 0.0136, 0.932], ["O", 0.2674, 0.5332, 0.9687], ["O", 0.4622, 0.0527, 0.0276], ["La", 0.2945, 0.2062, 0.9279], ["O", 0.3808, 0.0692, 0.788], ["O", 0.6045, 0.7885, 0.8817], ["La", 0.9737, 0.1215, 0.6045], ["O", 0.9957, 0.5833, 0.7622], ["O", 0.5488, 0.1204, 0.2529], ["Zr", 0.9954, 0.7291, 0.2106], ["O", 0.5756, 0.7963, 0.4277], ["O", 0.5035, 0.6094, 0.2434], ["O", 0.3795, 0.8535, 0.9462], ["O", 0.6272, 0.0109, 0.701], ["O", 0.4515, 0.5967, 0.7282], ["O", 0.3372, 0.0052, 0.2926], ["La", 0.1477, 0.9516, 0.3725], ["O", 0.7196, 0.5957, 0.3185], ["O", 0.7094, 0.9973, 0.4206], ["O", 0.5123, 0.3803, 0.2387], ["O", 0.2282, 0.1028, 0.0979], ["O", 0.8227, 0.3633, 0.2215], ["Zr", 0.9348, 0.6556, 0.9273], ["Zr", 0.6391, 0.1026, 0.5501], ["Zr", 0.3194, 0.9504, 0.1014], ["Zr", 0.4926, 0.4262, 0.6497], ["O", 0.1508, 0.1906, 0.5291], ["La", 0.0502, 0.7096, 0.5702], ["Zr", 0.7786, 0.3984, 0.0415], ["O", 0.991, 0.5566, 0.2686], ["La", 0.698, 0.1952, 0.814], ["O", 0.1279, 0.2984, 0.2684], ["La", 0.9986, 0.994, 0.9928], ["O", 0.7734, 0.6282, 0.8428], ["La", 0.1938, 0.4958, 0.7638], ["O", 0.7804, 0.1882, 0.6095], ["O", 0.8602, 0.832, 0.5761], ["Zr", 0.5046, 0.9472, 0.8618], ["O", 0.8893, 0.107, 0.8274], ["O", 0.6258, 0.4411, 0.7659], ["O", 0.6754, 0.9312, 0.1939], ["O", 0.3399, 0.3397, 0.0821], ["O", 0.6546, 0.7033, 0.6304], ["O", 0.1739, 0.897, 0.9764], ["Zr", 0.8363, 0.9699, 0.2894], ["O", 0.3519, 0.3501, 0.726], ["O", 0.981, 0.2452, 0.0652], ["O", 0.7142, 0.4218, 0.4722], ["Zr", 0.4744, 0.7268, 0.5858], ["Zr", 0.3552, 0.7088, 0.2885], ["La", 0.1219, 0.4501, 0.1035], ["O", 0.9601, 0.0847, 0.3703], ["O", 0.4557, 0.6372, 0.9952], ["O", 0.957, 0.3333, 0.4184], ["O", 0.9944, 0.3182, 0.6976], ["Zr", 0.996, 0.2572, 0.8685]]}, "run_times": ["r²SCAN and HSE06 on the channel's crystal in our DFT code (8 atoms): 26 s on 16 vCPUs (Intel Xeon).", "melt, quench and vibrations of the glass with PET-MAD, 6 runs (98 atoms): 708 to 824 s each on 4 vCPUs (Intel Xeon).", "r²SCAN relaxation of the glass in our DFT code, 6 runs (98 atoms): 171 to 575 s each on 16 vCPUs (AMD EPYC, Intel Xeon).", "levels of the glass in our DFT code, once with HSE06 and twice with dielectric-dependent PBE0, 6 runs (98 atoms): 228 to 655 s each on 16 vCPUs (AMD EPYC, Intel Xeon).", "melt and quench of the insulator on the channel with PET-MAD, 10 runs (216 atoms): 829 to 1,360 s each on 16 vCPUs (AMD EPYC, Intel Xeon).", "r²SCAN relaxation of the stack in our DFT code, 10 runs (216 atoms): 120 to 370 s each on 16 vCPUs (AMD EPYC, Intel Xeon)."]}